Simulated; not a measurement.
{"formula": "UO2(SeO3)", "space_group": "P2_1/m", "property": "Seebeck coefficient against doping and temperature", "of": {"carriers": "electrons"}, "method": {"name": "Boltzmann equation at a constant relaxation time, on r²SCAN's bands with spin–orbit coupling and without rVV10", "program": "The DFT code and BoltzTraP2 26.3.1", "known_error": "In our only tests with gaps over 1 eV in r²SCAN, on three oxides and TiCoSb, whose gaps reach 2.2 eV, it fell short of all 14 measured coefficients, typically by a third. Our checks add no k-points between the lines that a note describes, so a value can occasionally be off by several times what they show, above all where many bands cross near an edge, as in a supercell."}, "notes": ["Each mass is that of one parabolic band with as many electrons and the same conductivity or Seebeck coefficient.", "While one sign of carrier conducts, the coefficient depends on how the relaxation time changes with energy, and not on its length. The second set of values has scattering in proportion to the density of states, which in doped crystals missed measurements by more, nearly always falling short, and sometimes had the wrong sign.", "Doping only moves the Fermi level in the static crystal's bands, which is crude at 10²¹ per cm³. Phonon drag and polarons are left out, and whether the crystal can be so doped or so heated isn't calculated.", "The remaining notes are on the crystal's structure and ground state.", "Where empty 5f levels set the gap, that in r²SCAN+rVV10 can be far narrower than a hybrid functional's, and we haven't tested it against measurement.", "With spin–orbit coupling a gap in r²SCAN+rVV10 is usually too narrow, so it needn't be nearer the real one than the gap without."], "caution": "Some of these results are doubtful; see the notes after them.", "structure": {"cell": {"a": 4.231, "b": 9.284, "c": 5.282, "beta": 93.17}, "sites": [["U", "2a", 0, 0, 0], ["Se", "2e", 0.3944, 0.25, 0.6739], ["O", "2e", 0.0191, 0.25, 0.782], ["O", "4f", 0.0159, 0.0961, 0.29], ["O", "4f", 0.4991, 0.6041, 0.1406]], "relaxed_in": "r²SCAN+rVV10", "starting_structure": "a measured one from the Crystallography Open Database"}, "values": {"net_doping_per_cm3": [1e+18, 1e+19, 1e+20, 1e+21], "seebeck_coefficient_microvolt_per_K": {"300 K": [-818, -619, -420, -220], "600 K": [-852, -654, -455, -254], "900 K": [-872, -676, -478, -278]}, "seebeck_coefficient_with_scattering_by_density_of_states_microvolt_per_K": {"300 K": [-798, -599, -401, -205], "600 K": [-848, -649, -451, -251], "900 K": [-856, -675, -476, -277]}, "seebeck_coefficient_by_axis_microvolt_per_K": {"best conducting": {"300 K": [-814, -615, -417, -215], "600 K": [-837, -638, -440, -238], "900 K": [null, null, null, -302]}, "second": {"300 K": [-824, -625, -427, -229], "600 K": [-870, -672, -474, -274], "900 K": [null, null, null, -254]}, "third": {"300 K": [-758, -560, -362, -162], "600 K": [-813, -614, -416, -215], "900 K": [-792, -641, -443, -243]}}, "conductivity_over_relaxation_time_1e18_per_ohm_m_s": {"300 K": [0.00074, 0.0074, 0.073, 0.68], "600 K": [0.00039, 0.0039, 0.039, 0.37], "900 K": [0.00027, 0.0027, 0.027, 0.25]}, "conductivity_over_relaxation_time_by_axis_1e18_per_ohm_m_s": {"best conducting": {"300 K": [0.0013, 0.013, 0.13, 1.2], "600 K": [0.00064, 0.0064, 0.063, 0.59], "900 K": [0.0004, 0.004, 0.04, 0.39]}, "second": {"300 K": [0.00091, 0.0091, 0.09, 0.83], "600 K": [0.00053, 0.0053, 0.053, 0.51], "900 K": [0.0004, 0.004, 0.04, 0.37]}, "third": {"300 K": [1.8e-05, 0.00018, 0.0017, 0.014], "600 K": [6.4e-06, 6.4e-05, 0.00063, 0.0057], "900 K": [3.8e-06, 3.7e-05, 0.00037, 0.0034]}}, "fermi_level_above_the_conduction_band_bottom_eV": {"300 K": [-0.21, -0.15, -0.09, -0.02], "600 K": [-0.45, -0.34, -0.22, -0.09], "900 K": [-0.71, -0.53, -0.35, -0.17]}, "conductivity_mass_in_electron_masses": {"300 K": [38, 38, 38, 41], "600 K": [72, 72, 72, 76], "900 K": [110, 110, 110, 110]}, "seebeck_mass_in_electron_masses": {"300 K": [12, 12, 12, 11], "600 K": [8.0, 8.0, 8.0, 7.6], "900 K": [6.4, 6.4, 6.3, 6.1]}, "highest_power_factor_over_relaxation_time_1e10_W_per_m_K2_s": {"300 K": 3.3, "600 K": 2.4, "900 K": 2.0}, "doping_at_that_power_factor_per_cm3": {"300 K": 1e+21, "600 K": 1e+21, "900 K": 1e+21}, "seebeck_coefficient_at_that_power_factor_microvolt_per_K": {"300 K": -220, "600 K": -254, "900 K": -278}, "gap_of_these_bands_eV": 2.04}, "ground_state": {"method": "r²SCAN+rVV10", "program": "dft", "energy_above_hull_meV_per_atom": 0, "magnetic_order": "none"}, "notes_on_the_results": {"notes": ["Those differ slightly, which adds to the error of any difference between the runs, and can by itself fail a check.", "The electrons are so heavy that they may hop rather than move in bands, which the calculation assumes.", "The bands have a gap of 2.04 eV, against a gap of 2.40 eV without spin–orbit coupling. r²SCAN puts empty f bands too low and filled ones too high, so these results would be unreliable if the narrow f bands of U lay near a band edge, which this calculation doesn't tell.", "Within 0.3 eV of their bottom, the conduction bands have minima at Γ (one valley), at the zone-boundary point k = (0.5, 0, 0) (one valley, 0.02 eV higher), at the zone-boundary point k = (0, 0.5, 0) (one valley, 0.04 eV higher) and at the zone-boundary point k = (0, 0.5, 0) (one valley, shared by 2 bands, 0.19 eV higher). Here k is in the reciprocal axes of the conventional cell. Valleys with a barrier of under 15 meV between them count as one. Where two bands cross, the interpolation can make the crossing look like a valley.", "The electrons are so heavy that their band is probably the f band of U, so these values are unreliable.", "The sums count the calculated bands' states within 1.2 eV of the band edges, with BoltzTraP2's limit on the Fermi function's argument (fd._FD_XMAX) set to 60. For the second set, our script finds the mean squared velocity at each energy in bins of 0.005 meV, on up to eight randomly shifted k-meshes.", "BoltzTraP2 interpolated the bands from 630 k-points that symmetry leaves distinct, and misses further points near the edges by about 1 meV. The crystal's lattice planes lie up to 9.3 Å apart, so each k-point near a band edge was put on a line of 16 across the zone, at right angles to those planes. As a check, the sums were repeated with lines of half as many, and with a Fourier series that is smoother from one line to the next, each time with other random shifts. That changes the given tables of Seebeck coefficients and conductivities by 3% or less, with a coefficient's size taken as at least 86 μV/K and at most 500. Any that it changes by over 5%, or doesn't give, is null, as is an axis's coefficient wherever its conductivity is. So is any mass or power factor that rests on one, or itself changes by over 10%, or whose best doping isn't settled.", "At 900 K and light doping, the undoped crystal's own electrons and holes shrink the second set's values. Those values then hang on the gap.", "The values without an axis are for grains of all orientations side by side. In so low a symmetry the axes are the conductivity's principal ones, which are found anew at each doping and temperature. It can conduct under 5% as well along the third as it does at best, so the coefficient there is of little use.", "The highest power factor is sought among the dopings of 10¹⁷ to 10²¹ per cm³ that give the coefficient the carriers' own sign, and leave the Fermi level within 0.5 eV of the gap. At 300, 600 and 900 K it is still rising at one of those limits."]}, "run_times": {"this_property": ["r²SCAN single point, 2 runs (14 atoms): 16 s (48 k-points) and 52 s (180 k-points) on 4 vCPUs (AMD EPYC).", "r²SCAN single point with band energies (14 atoms, 48 k-points, bands at 109 k-points): 11 s on 16 vCPUs (AMD EPYC).", "r²SCAN single point with band energies (14 atoms, 48 k-points, bands at 30 k-points): 17 s on 4 vCPUs (AMD EPYC).", "r²SCAN+SOC single point with band energies, 2 runs (14 atoms, 48 k-points): 19 s (bands at 69 k-points) and 20 s (bands at 58 k-points) on 16 vCPUs (AMD EPYC).", "r²SCAN+SOC single point with band energies, 3 runs (14 atoms, 48 k-points): from 3.0 min (bands at 178 k-points) to 4.6 min (bands at 177 k-points) on 16 vCPUs (Intel Xeon), summing to 11 min.", "BoltzTraP2, band interpolation and Boltzmann transport, 3 runs (14 atoms, 15 bands): from 21 s (350 irreducible k-points) to 27 s (630 irreducible k-points) on 4 vCPUs (AMD EPYC), summing to 74 s.", "BoltzTraP2, band interpolation and search for valleys (14 atoms, 15 bands, 103 irreducible k-points): 2 s on 4 vCPUs (AMD EPYC).", "Together these used 3.3 vCPU-hours."]}}